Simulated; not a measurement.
{"property": "core-level binding energies and their shifts (XPS)", "surface": "hydroxylated α-Al₂O₃(0001), with 15.3 bridging OH per nm²", "species": "TiCl4 (titanium tetrachloride), adsorbed whole. Its Ti is bonded to 3 O of the surface. It accepts 4 hydrogen bonds.", "structure_from": "r²SCAN+rVV10 in our DFT code relaxed it, after a search with a learned potential. It's a structure in which the adsorbate stays whole, but not the lowest. In that functional it lies at -1.30 eV from the clean slab and the free adsorbate.", "series": ["Core levels after adsorption of compounds of Ti on hydroxylated α-Al₂O₃(0001), with 15.3 bridging OH per nm², changing the ligands", "Core levels after adsorption of the compounds MCl4 on hydroxylated α-Al₂O₃(0001), with 15.3 bridging OH per nm², changing the central atom M", "Core levels after adsorption of TiCl4 on hydroxylated crystalline oxides, changing the oxide", "Core levels after adsorption of TiCl4 on hydroxylated Al₂O₃, changing its form and face", "Core levels after adsorption of TiCl4 on the metals, nitrides and oxides that meet in selective deposition, changing the surface", "Core levels after adsorption of TiCl4 on α-Al₂O₃(0001), changing how the surface is ended"], "slab": "The slab was cut from the bulk crystal, with 4 Al–O₃–Al layers, of which the lowest is held. Each outer Al was replaced by three H. Its back is bare and relaxed. Here its cell has 49 Al, 84 O, 21 H, Ti and 4 Cl in all, on 1.37 nm², which makes 0.73 of the added species per nm².", "definition": "A binding energy is the energy that takes one electron out of that atom's core shell, with the other electrons relaxed and the nuclei held, as in the main line of an X-ray photoelectron spectrum (XPS). It counts from the clean face's vacuum level, with the substrate's own lines held where they are on the clean face, as spectra are aligned in practice. A measured spectrum counts from the sample's Fermi level, and so lies several eV lower, so it's the distances between the lines here, the substrate's included, that compare with one. A shift is this line less the other, so that a positive one is a higher binding energy. Its initial-state part is the change in the depth of the shell's Kohn–Sham level without a hole, and its final-state part is the rest, which is negative where the hole is better screened. Satellites, multiplets and vibrations are left out.", "method": "Plane-wave PAW DFT in VASP 6.6.1, in r²SCAN, HSE06 and PBEsol, all on that one structure, with a cutoff of 450 eV, real-space projectors, Gaussian smearing of 0.05 eV, the Γ point, and the Coulomb kernel cut off across the vacuum. The PAW files are Al_GW, O, H, Ti_sv and Cl_GW. Each energy is the difference of two self-consistent total energies, with and without the hole (ΔSCF). The hole is spherical and has no spin, and the rest of the core is frozen. The runs have no spin. The electron leaves the slab. Our own classical correction turns the thin slab, with a hole in every cell, into a thick solid with one hole. It treats the hole as a charge in a layered dielectric (after Komsa and Pasquarello, Phys. Rev. Lett. 110, 095505, 2013), whose permittivity is the slab's own answer to a field in r²SCAN. With a hole the bands' fillings are held, with few or no empty bands, so VASP's warnings of too few bands and of their order are expected. The energy is minimised until a step gains under 3 meV, or for at most 16 steps (twice, if those still gain over 30), in PBEsol from the ground state's orbitals, and then in each other functional from the last one's. That aims at the state which grows out of the ground state, though where the hole pulls an empty level down, electrons can drift into it. Charges are Bader's, from critic2, and count the hole's own. They're only a rough guide to a shift, since a hole makes its atom's basin swell, and the border between two atoms of one element moves easily. So a species' gain of Bader electrons overstates what the hole draws from the slab, most of all where its atom is bonded to the surface. A bond here is a distance within about 0.4 Å of the sum of two covalent radii.", "scale": "The calculation gives only differences, so each functional is made to match one measured line of each element, which no shift depends on: Ti 2p3/2 at 453.8 eV from the Fermi level in titanium (as given by the X-Ray Data Booklet), with HSE06 made to match r²SCAN on TiCl4 gas instead; Cl 2p3/2 at 207.39 eV in HCl gas (as given by Beach, 1985); O 1s at 539.9 eV in H2O gas (as given by Ozaki et al., 2016); Al 2p3/2 at 72.7 eV from the Fermi level in aluminium (as given by Preobrajenski et al., 2021), with HSE06 made to match r²SCAN on AlCl3 gas instead. ", "known_errors": "Our lab check was on OH, water and small molecules on oxides, half of them on TiO₂. r²SCAN missed 14 measured shifts between two lines of one element in one sample by 0.30 eV on average, or 11% of their mean size (HSE06 by 0.31 eV and PBEsol by 0.29 eV), and by 1.1 at most, and had the right sign in 14 of the 14 of 0.2 eV or more. It missed 4 distances between lines of unlike elements by 0.34 eV on average, or 0.16% (HSE06 by 0.26 eV and PBEsol by 0.53 eV), and by 0.5 at most. That met our own marks. It had no case like this one, with such a species on this sort of substrate, so these values' errors may be larger. A transition metal's own line in a compound is less sure: r²SCAN missed 6 measured shifts of Ti, Cr, Fe and Co between gases by 0.45 eV on average, or 18% (HSE06 by 0.30 eV). The scale of Ti and Al is set in a metallic crystal, and carries over to other materials less well. On such scales r²SCAN's binding energies of gases were off from measurements by -0.1 to +0.1 eV for Sn, -1.2 to -0.3 eV for Ti, -1.1 to -0.3 eV for Cr, +0.3 to +0.4 eV for Fe and +0.2 to +0.9 eV for Co (at most 0.3%), and no other element was tested. A distance between such a line and another element's has that error too, and shifts between like compounds should be surer. On the molecules by which we chose the PAW files, r²SCAN's shifts differed on average from those of all-electron PySCF, whose whole core relaxes, by 0.09 eV for Ti (3%; 3 molecules; 0.10 eV in the final-state part alone), 0.09 eV for Cl (3%; 7 molecules; 0.03 eV in the final-state part alone), 0.03 eV for O (2%; 8 molecules; 0.05 eV in the final-state part alone) and 0.15 eV for Al (6%; 6 molecules; 0.09 eV in the final-state part alone). In tests on a few insulators and semiconductors, a line moved by 0.03 eV on average and 0.16 at most with the holes twice as far apart, at the same coverage (21 holes, in PBEsol); by 0.03 eV on average and 0.10 at most with a thicker slab (9 holes, in PBEsol); by 0.01 eV on average and 0.08 at most with a finer k-mesh (15 holes, in PBEsol); by 0.03 eV on average and 0.13 at most with a cutoff of 600 eV and exact projectors (9 holes, in r²SCAN). Between our thin slabs of one compound, the distance of the substrate's own lines from each other varies by up to about 0.4 eV (0.7 in SrTiO₃). No shift of a surface species from a free molecule was checked against measurements, and such a one also has the error of the face's vacuum level. The lines are for this coverage, and include the field of the species in the other cells. In three PBEsol tests outside metals, a quarter of the coverage moved a line by 0.14 to 0.37 eV, or 14 to 27% of the species' change to the vacuum level. A line also depends on its structure: bonds 0.02 Å shorter moved one molecule's Hf 4f by 0.22 eV.", "substrate": {"about": "Its own lines are of a hole on one atom near the clean slab's middle, which is only 4 Å under its outermost atoms, moved by their initial-state shifts to the mean of that element's atoms there.", "binding_energy_eV": {"Al 2p3/2": {"r²SCAN": 77.52, "HSE06": 77.42, "PBEsol": 77.28}, "O 1s": {"r²SCAN": 534.24, "HSE06": 534.16, "PBEsol": 534.34}}, "standard_deviation_of_those_atoms'_levels_in_r²SCAN_eV": {"Al": 0.13, "O": 0.04}, "electronic_permittivity_in_the_slab's_middle_in_r²SCAN": 3.1, "change_of_the_vacuum_level_from_the_clean_face's_in_r²SCAN_eV": 1.98}, "lines": [{"line": "Ti 2p3/2", "atom": "Ti1", "which_is": "Ti in TiCl4, bonded to 4 Cl, and to 3 O of the surface", "atoms_like_it_with_itself": 1, "bond_lengths_ang": {"Cl": [2.29, 2.34, 2.36, 2.5], "surface O": [2.13, 2.18, 2.31]}, "height_over_the_clean_face's_outermost_heavy_atom_ang": 1.7, "rerun": "So r²SCAN and HSE06 were run again from r²SCAN's own ground state, which stops sooner, with less of that transfer, and those are the values here. Where a transfer is real, the first value may be the better one. PBEsol's correction for the images takes the new dipole too. At first r²SCAN gave 461.96 eV.", "doubt": "Its energy was slow to settle, probably as electrons drifted into a level that the hole pulls down. So every functional's value may include some or all of that transfer, and a measured line may be split, or lie higher. ", "binding_energy_eV": {"r²SCAN": 462.08, "HSE06": 462.19, "PBEsol": 461.62}, "shifts": [{"from": "free TiCl4's Ti bonded to 4 Cl", "eV": {"r²SCAN": -2.88, "HSE06": -2.77, "PBEsol": -2.93}, "initial-state_part_in_r²SCAN_eV": -1.33, "final-state_part_in_r²SCAN_eV": -1.55}], "in_r²SCAN": {"bader_charge_without_and_with_the_hole_e": [2.14, 1.86], "species'_gain_of_bader_electrons_with_the_hole": 0.45, "correction_for_the_hole's_images_already_included_eV": 2.39}}, {"line": "Cl 2p3/2", "atom": "Cl2", "which_is": "Cl in TiCl4, bonded to Ti", "atoms_like_it_with_itself": 4, "bond_lengths_ang": {"Ti": [2.34]}, "hydrogen_bonds": ["accepted from O, 2.20 Å from the H"], "height_over_the_clean_face's_outermost_heavy_atom_ang": 2.6, "binding_energy_eV": {"r²SCAN": 201.86, "HSE06": 201.87, "PBEsol": 201.93}, "shifts": [{"from": "free TiCl4's Cl bonded to Ti", "eV": {"r²SCAN": -4.17, "HSE06": -4.19, "PBEsol": -4.1}, "initial-state_part_in_r²SCAN_eV": -3.15, "final-state_part_in_r²SCAN_eV": -1.02}], "in_r²SCAN": {"bader_charge_without_and_with_the_hole_e": [-0.59, 0.05], "species'_gain_of_bader_electrons_with_the_hole": 0.19, "range_of_the_like_atoms'_initial-state_shifts_from_this_one_eV": [-0.17, 0.21], "correction_for_the_hole's_images_already_included_eV": 2.48}}, {"line": "O 1s", "atom": "O3", "which_is": "surface O bonded to H and 2 Al, and to Ti of the species", "atoms_like_it_with_itself": 3, "bond_lengths_ang": {"H": [0.98], "Al": [1.88, 1.99], "species Ti": [2.18]}, "hydrogen_bonds": ["donated to O, 2.09 Å from the H", "donated to O, 2.07 Å from the H"], "height_over_the_clean_face's_outermost_heavy_atom_ang": 0.0, "binding_energy_eV": {"r²SCAN": 535.95, "HSE06": 535.93, "PBEsol": 535.92}, "shifts": [{"from": "the substrate's own line", "eV": {"r²SCAN": 1.71, "HSE06": 1.77, "PBEsol": 1.58}, "initial-state_part_in_r²SCAN_eV": 1.46, "final-state_part_in_r²SCAN_eV": 0.25}], "in_r²SCAN": {"bader_charge_without_and_with_the_hole_e": [-1.46, -0.97], "range_of_the_like_atoms'_initial-state_shifts_from_this_one_eV": [-0.1, 0.24], "correction_for_the_hole's_images_already_included_eV": 2.26}}], "agreement_of_the_functionals": {"shifts_whose_sign_they_agree_on": 3, "shifts_whose_sign_they_disagree_on": 0, "their_mean_span": "0.15 eV, or 5% of the shifts' mean size"}, "clean_face's_top_atoms'_binding_energies_in_r²SCAN_eV": ["O bonded to H and 2 Al, 0.0 Å deep: 535.89", "O bonded to 4 Al, 2.2 Å deep: 534.48"], "structure": {"about": "In Å, with z along the outward normal. The atoms with lines are numbered, and the rest of the species and the slab's nearest atoms follow.", "cell_ang": [[12.576, 0.0, 0.0], [-6.288, 10.891, 0.0], [0.0, 0.0, 20.0]], "atoms": ["Ti1 0.00 0.00 0.00", "Cl2 1.63 1.40 0.92", "O3 1.35 -0.27 -1.69", "Cl 1.39 -1.66 0.94", "Cl -1.50 1.45 0.95", "Cl -1.66 -1.65 0.86", "H 2.13 0.32 -1.62", "Al 1.80 -1.85 -2.61", "Al 0.02 0.25 -3.07", "O -1.06 -0.68 -1.72", "H 2.54 2.34 -0.84", "H 0.84 -3.02 -0.82", "H -2.08 -3.17 -0.80", "O -0.15 1.62 -1.65", "H -3.45 -1.49 -0.77", "H -0.93 2.16 -1.45", "H -0.94 -1.65 -1.74", "O 0.42 -1.36 -3.86", "H 3.36 -2.08 -0.79", "O 2.91 -0.88 -3.83", "O 1.19 1.38 -3.87", "O 0.62 -2.91 -1.76", "H -2.62 1.98 -1.50", "O 3.31 -2.29 -1.73", "O 2.47 2.35 -1.80", "O 4.21 0.16 -1.71", "O -3.17 1.22 -1.71", "O -2.18 -3.41 -1.73", "H 4.45 -0.05 -0.81", "H -1.93 4.15 -0.80"]}, "run_times": ["the ground state of a slab in VASP, in PBEsol and then r²SCAN and then HSE06, with its answer to a field (159 atoms): 1,744 s on 16 vCPUs (AMD EPYC).", "a core hole of a slab in VASP, in PBEsol and then r²SCAN and then HSE06, 3 runs (159 atoms): 1,136 to 1,246 s each on 16 vCPUs (AMD EPYC, Intel Xeon).", "a core hole of a slab in VASP, in r²SCAN and then HSE06 (159 atoms): 1,816 s on 16 vCPUs (AMD EPYC)."]}